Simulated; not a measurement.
{"formula": "Sc2Mn2Ni15", "space_group": "R-3m", "property": "orbital make-up of the electronic states", "method": {"name": "r²SCAN, with Löwdin's projections of the states", "program": "our DFT code", "known_error": "In our tests on 61 crystals, our DFT code and VASP agreed within 0.05 eV on a centre and 1 point on a share nine times in ten, but another choice of orbitals often changes a share by 10 to 60% of itself, and typically moves a centre by 0.1 eV, or by 0.3 for an early metal's d and 0.7 for a metal's p."}, "notes": ["Our DFT code projects the states on free atoms' orbitals, made orthogonal by Löwdin's method, and our own script averages over energy, so counts and shares are approximate.", "A shell's centre is the mean energy of the middle 80% of its filled states, over all its element's atoms, and its marks are the means around their 10% and 90% points. Its count includes its share of the bonds, so a formally empty shell has one too.", "Energies are from the Fermi level, and states are counted down to −12 eV, or −17 for Sc 3d. A shell may have gaps between its marks, so its centre is a mean and needn't be a level. Weight in a distant band can pull a mark far out, and the centre too.", "Densities of states are of both spins, and are converged to about 5%, except beside narrow peaks and in dips. Those at the Fermi level are averaged over about 0.1 eV, so beside a steep edge they take in its tail.", "The rest of the states lies in shells that aren't named, such as most elements' outer s, or in no orbital, as between the atoms. Most metals' empty p shells aren't projected on, so their neighbours' counts and shares take in part of that weight.", "The d shell of Sc is wide enough to take in part of the neighbours' states, so its weight in the filled states and at the Fermi level can be too high.", "The remaining notes are on the crystal's structure and ground state.", "r²SCAN can give a metal moments that are too large, or that the real one lacks, and can choose the wrong order."], "structure": {"cell": {"a": 8.139, "c": 12.019}, "sites": [["Sc", "6c", 0, 0, 0.3492], ["Mn", "6c", 0, 0, 0.1042], ["Ni", "9d", 0.5, 0, 0.5], ["Ni", "18f", 0.304, 0, 0], ["Ni", "18h", 0.1647, 0.8353, 0.4883]], "relaxed_in": "r²SCAN", "starting_structure": "a calculated one from the Alexandria database"}, "values": {"filled_shells": {"Sc 3d": {"electrons_per_atom": 1.8, "centre_eV": -2.48, "lower_mark_eV": -4.8, "upper_mark_eV": -0.6}, "Mn 3d": {"electrons_per_atom": 5.6, "centre_eV": -2.93, "lower_mark_eV": -4.8, "upper_mark_eV": -1.1}, "Ni 3d": {"electrons_per_atom": 8.8, "centre_eV": -2.17, "lower_mark_eV": -4.0, "upper_mark_eV": -0.6}}, "states_at_the_fermi_level_per_eV_per_atom": 0.87, "mean_states_per_eV_per_atom_in_ranges_from_the_fermi_level": {"−1.5 to 0 eV": 1.8, "−0.3 to 0 eV": 0.96, "0 to 0.3 eV": 0.84, "0 to 1.5 eV": 0.71}, "shares_at_the_fermi_level_percent": {"Ni 3d": 79, "Sc 3d": 5, "Mn 3d": 4, "the rest": 12}, "states_at_the_fermi_level_per_eV_per_atom_of_its_element": {"Sc 3d": 0.41, "Mn 3d": 0.33, "Ni 3d": 0.87}}, "ground_state": {"method": "r²SCAN", "program": "our DFT code", "energy_above_hull_meV_per_atom": 63, "magnetic_order": "ferromagnetic"}, "notes_on_the_results": {"notes": ["Within 1.5 eV of the Fermi level the density of states, per eV and atom and averaged over about 0.1 eV, is highest (2.53) at −1.10 eV. Within 1.5 eV of the Fermi level it is lowest (0.53) at +0.60 eV."]}, "run_times": {"this_property": ["Our DFT code, r²SCAN single point with density of states (19 atoms, 6×6×6 k-mesh, 11×11×11 k-mesh for the density of states, spin-polarised): 4.9 min on 16 vCPUs (Intel Xeon)."]}}